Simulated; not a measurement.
{"formula": "Na2LaPuO6", "space_group": "P2_1/c", "property": "effective masses", "method": {"name": "r²SCAN without spin–orbit coupling or phonons, as the bare bands' conductivity masses, averaged over each edge's carriers at 300 K", "program": "The DFT code and BoltzTraP2 26.3.1"}, "notes": ["A carrier's mass is the harmonic mean over directions.", "The distance to the next band is the least at one k-point, among the states within 0.1 eV of the edge.", "The moments are held in their order, which a real crystal may have lost at 300 K. Another order, even of nearly the same energy, can halve or double a heavy mass.", "In reality an actinide's 5f bands are much changed by spin–orbit coupling and by correlation, which are left out, so the figures for any edge that is made of them are only a rough guide.", "The remaining notes are on the crystal's structure and ground state.", "A partly filled 5f shell has several states in r²SCAN, and a calculation can end in one that is up to 0.1 eV per atom above the lowest, with another gap and another ranking of the magnetic orders.", "r²SCAN puts the filled 5f levels of plutonium too high and the empty ones too low, so the real gap may be much wider than r²SCAN's, as it was by 1.5 to 2 eV in our tests of three dioxides.", "With spin–orbit coupling a gap in r²SCAN is usually too narrow, so it needn't be nearer the real one than the gap without.", "r²SCAN can choose the wrong magnetic order, or give one to a crystal that really has none."], "caution": "Some of these results are doubtful; see the notes after them.", "values": {"electron_mass_mₑ": 13, "electron_masses_by_direction_mₑ": {"at 6° from the normal to the ab plane": 12, "along b": 13, "at 6° from a": 16}, "electron_density_of_states_mass_mₑ": 8.9, "effective_density_of_conduction_states_at_300_K_per_cm3": 6.6e+20, "distance_to_the_next_conduction_band_of_its_spin_eV": 0.0, "hole_mass_mₑ": 6.4, "hole_masses_by_direction_mₑ": {"at 10° from [10−1]": 4.7, "along b": 7.6, "at 26° from the normal to the ab plane": 8.0}, "hole_density_of_states_mass_mₑ": 9.5, "effective_density_of_valence_states_at_300_K_per_cm3": 7.4e+20, "distance_to_the_next_valence_band_of_its_spin_eV": 0.0}, "structure": {"cell": {"a": 5.765, "b": 6, "c": 10.139, "beta": 124.68}, "sites": [["Na", "4e", 0.2467, 0.0428, 0.7405], ["La", "2a", 0, 0, 0], ["Pu", "2d", 0.5, 0, 0.5], ["O", "4e", 0.1646, 0.0614, 0.2752], ["O", "4e", 0.2582, 0.6688, 0.0473], ["O", "4e", 0.4103, 0.221, 0.0717]], "relaxed_in": "r²SCAN", "starting_structure": "a calculated one from the Alexandria database"}, "ground_state": {"method": "r²SCAN", "program": "dft", "energy_above_hull_meV_per_atom": 33, "magnetic_order": "antiferromagnetic"}, "notes_on_the_results": {"notes": ["The magnetic cell is twice as large as the crystal's primitive cell. That folds the bands, so the next band can be the same one, brought from another wavevector.", "The remaining notes are on the crystal's structure and ground state.", "The ground state's moments on plutonium are the spins alone, without the orbital moments that spin–orbit coupling brings. The real moments on plutonium, and their order, may be quite different, or they may vanish.", "The ground state's band edges weren't searched for again with spin–orbit coupling, so its gap with that may be too wide."], "on_the_method": {"known_error": "We have no test on magnets or on bands as narrow as its electrons' and holes', whose masses depend strongly on the functional, and whose real carriers often hop as small polarons."}}, "run_times": {"this_property": ["r²SCAN single point with band energies, 8 runs (40 atoms, 80 k-points, spin-polarised): from 1.7 min (bands at 33 k-points) to 8.0 min (bands at 160 k-points) on 16 vCPUs (Intel Xeon), summing to 39 min.", "BoltzTraP2, band interpolation and Boltzmann transport (40 atoms, 62 bands, 489 irreducible k-points): 9 s on 4 vCPUs (AMD EPYC).", "Together these used 10 vCPU-hours."]}}